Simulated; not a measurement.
{"formula": "Sr2MnHfSe5", "space_group": "Cmc2_1", "property": "Bader charges", "method": {"name": "r²SCAN+rVV10, with Bader's analysis of the density", "program": "our DFT code", "known_error": "In our tests on over 100 crystals, our DFT code's and VASP's mean charges of an element differed by 0.01 e in the median, and by about 0.3 e at most, in perchlorates, where our DFT code's match a calculation with all the electrons."}, "notes": ["Sites are numbered by element in the order of the structure's list, and are given only where an element's atoms differ by 0.05 e or more.", "A Bader charge is not an oxidation state: in a salt it's usually smaller, and in an alloy it also counts how the atoms share the space.", "Our own script averages the atoms' charges, and gives any maximum of the density on a bond between two like atoms of a non-metal or metalloid to those atoms.", "The values leave out spin–orbit coupling.", "The remaining notes are on the crystal's structure and ground state.", "Without a U, the gap in r²SCAN+rVV10 of a compound with moments on an open d shell can be several times too narrow.", "r²SCAN+rVV10 can choose the wrong magnetic order, or give one to a crystal that really has none."], "values": {"mean_charges_e": {"Sr": 1.52, "Mn": 1.07, "Hf": 2.11, "Se": -1.25}, "charges_of_unlike_sites_e": {"Se1": -1.15, "Se2": -1.24, "Se3": -1.22, "Se4": -1.3, "Se5": -1.31}, "mean_basin_volumes_Å3": {"Sr": 19.2, "Mn": 14.1, "Hf": 13.6, "Se": 33.2}}, "structure": {"cell": {"a": 4.048, "b": 17.795, "c": 12.902}, "sites": [["Sr", "4a", 0, 0.1047, 0], ["Sr", "4a", 0, 0.1262, 0.364], ["Mn", "4a", 0, 0.4401, 0.2342], ["Hf", "4a", 0, 0.211, 0.6542], ["Se", "4a", 0, 0.0618, 0.6225], ["Se", "4a", 0, 0.2808, 0.0139], ["Se", "4a", 0, 0.3016, 0.297], ["Se", "4a", 0, 0.3574, 0.6757], ["Se", "4a", 0, 0.5015, 0.4028]], "relaxed_in": "r²SCAN+rVV10", "starting_structure": "a calculated one from the Alexandria database"}, "ground_state": {"method": "r²SCAN+rVV10", "program": "our DFT code", "energy_above_hull_meV_per_atom": 29, "magnetic_order": "antiferromagnetic"}, "run_times": {"this_property": ["Our DFT code, r²SCAN+rVV10 single point with Bader charges (36 atoms, 48 k-points, spin-polarised): 5.8 min on 16 vCPUs (AMD EPYC)."]}}